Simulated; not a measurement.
{"formula": "V4Ga2CN", "space_group": "P-3m1", "property": "relaxed structure and formation energy", "method": {"name": "r²SCAN", "program": "dft", "known_error": "On alloys and other crystals with few anions or none in our tests, it missed measured formation enthalpies by 0.05 eV per atom and volumes by 1.5% on average. Its competing phases and elements may have used any of our builds. Put on one zero, their energies agreed within 0.13 meV per atom in nine of ten, but about one magnetic run in fifty ended in another state."}, "notes": ["A learned potential took the relaxation's first steps, and DFT finished it. No distortion of lower symmetry was looked for, except any that an order of spins or orbitals brings, so the crystal may be unstable against one.", "The hull is built from a list of measured and predicted phases of these elements, in the same method. Most of those were relaxed by a learned potential and then loosely by DFT, which in a few left the potential's cell as it was.", "In our tests the cohesive energies of 22 transition metals missed by 0.4 eV per atom on average, and a compound carries its elements' errors in proportion.", "The states at the Fermi level are averaged over about 0.1 eV.", "A label such as V1 counts that element's sites, in the structure's order.", "The formation energy is relative to bcc V, α-Ga, graphite and N₂ molecules.", "Our list of phases has no other structure of this formula, so none was compared."], "values": {"formation_energy_eV_per_atom": -0.723, "energy_above_hull_meV_per_atom": 5, "cohesive_energy_eV_per_atom": 5.32, "band_gap_eV": 0.0, "states_at_fermi_level_per_eV_per_atom": 0.56, "unenhanced_sommerfeld_coefficient_mJ_per_K2_per_mol_of_atoms": 1.31, "density_g_per_cm3": 6.59, "volume_Å3_per_atom": 11.64, "magnetic_order": "none", "dimensions_of_bonding": 3, "is_polar": false, "nearest_neighbours_Å": {"V–N": 1.99, "V–C": 2.01, "V–Ga": 2.68}, "neighbours": {"V1": "3 C at 2.01 Å, 3 Ga at 2.68 Å and 9 V (3 at 2.77 and 6 at 2.90 Å)", "V2": "3 N at 1.99 Å, 3 Ga at 2.68 Å and 9 V (3 at 2.73 and 6 at 2.90 Å)", "Ga": "6 V at 2.68 Å and 6 Ga at 2.90 Å [anticuboctahedron]", "C": "6 V at 2.01 Å [CV₆ octahedron]", "N": "6 V at 1.99 Å [NV₆ octahedron, angles 86 to 94°]"}, "lowest_mixture_of_other_formulas": [{"formula": "V2GaC", "space_group": "P6_3/mmc", "share_of_atoms": 0.5, "formation_energy_eV_per_atom": -0.586, "structure_is_from": "the Materials Project"}, {"formula": "V2N", "space_group": "P-31m", "share_of_atoms": 0.225, "formation_energy_eV_per_atom": -1.094, "structure_is_from": "the Materials Project"}, {"formula": "V2Ga5", "space_group": "P4/mbm", "share_of_atoms": 0.175, "formation_energy_eV_per_atom": -0.305, "structure_is_from": "the Materials Project"}, {"formula": "VN", "space_group": "P-6m2", "share_of_atoms": 0.1, "formation_energy_eV_per_atom": -1.355, "structure_is_from": "the Materials Project"}], "energy_above_that_mixture_meV_per_atom": 5}, "structure": {"cell": {"a": 2.904, "c": 12.742}, "sites": [["V", "2d", "1/3", "2/3", 0.0868], ["V", "2d", "1/3", "2/3", 0.4154], ["Ga", "2d", "1/3", "2/3", 0.7489], ["C", "1a", 0, 0, 0], ["N", "1b", 0, 0, 0.5]], "relaxed_in": "r²SCAN", "before_relaxation": {"source": "a calculated one, made by putting other elements into a structure from the Materials Project or the Crystallography Open Database and relaxing it with the learned potential PET-OMat", "space_group": "P-3m1", "cell": {"a": 2.942, "c": 12.735}, "sites": [["V", "2d", "1/3", "2/3", 0.0866], ["V", "2d", "1/3", "2/3", 0.4166], ["Ga", "2d", "1/3", "2/3", 0.7484], ["C", "1a", 0, 0, 0], ["N", "1b", 0, 0, 0.5]]}}, "notes_on_the_results": {"notes": ["Through its 3 C, V1 shares edges with 3 V, and corners with 9 V (V–C–V 93 to 180°). Through its 3 N, V2 shares edges with 3 V, and corners with 9 V (V–N–V 94 to 180°). That count leaves out Ga.", "No lower state came from starting with parallel or opposed spins."]}, "run_times": {"relaxation_and_ground_state": ["The learned potential PET-OMat, first guess at the structure, which DFT may not use (8 atoms): 8 s on 4 vCPUs (AMD EPYC).", "r²SCAN single point, 13 runs (8 atoms): from 6 s (450 k-points, light settings) to 41 s (432 k-points, spin-polarised, light settings) on 4 vCPUs (AMD EPYC), summing to 3.5 min.", "r²SCAN single point, 9 runs (16 atoms, spin-polarised): from 10 s (225 k-points, light settings) to 35 s (486 k-points) on 16 vCPUs (AMD EPYC), summing to 3.3 min.", "r²SCAN relaxation (8 atoms, 441 k-points, 7 steps): 19 s on 4 vCPUs (AMD EPYC).", "r²SCAN single point with band energies (8 atoms, 576 k-points, bands at 231 k-points): 16 s on 4 vCPUs (AMD EPYC).", "Together these used 69 vCPU-minutes."]}}